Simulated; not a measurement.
{"formula": "TaMoO5", "space_group": "C2/c", "property": "relaxed structure and formation energy", "method": {"name": "r²SCAN+U (U = 2.7 eV on Mo)", "program": "dft", "known_error": "On oxides and halides with a U in our tests, it missed measured formation enthalpies by 0.03 eV per atom and volumes by 1% on average. Its competing phases and elements may have used one too. Put on one zero, their energies agreed within 0.13 meV per atom in nine of ten, but about one magnetic run in fifty ended in another state."}, "notes": ["The values with spin–orbit coupling rest on a further run, with no atom moved and the spins started along c. All the others leave it out.", "The hull is built from a list of measured and predicted phases of these elements, in the same method. Most of those were relaxed by a learned potential and then loosely by DFT, which in a few left the potential's cell as it was.", "The energies of the metals with a U, and of O₂, F₂ and Cl₂, each have a shift that is fitted to measured formation enthalpies.", "A label such as O1 counts that element's sites, in the structure's order.", "The formation energy is relative to bcc Ta, Mo's fitted energy and O₂'s fitted energy.", "The gap in r²SCAN+U may be too narrow, but a U on Mo or W can also open a gap in a crystal that is really a metal.", "r²SCAN+U can choose the wrong magnetic order, or give one to a crystal that really has none.", "A U can give moments to a compound with one d electron that really has none, as it does the metal SrVO₃, and VO₂, whose ions really pair."], "caution": "Some of these results are doubtful; see the notes after them.", "structure": {"cell": {"a": 8.416, "b": 6.228, "c": 7.149, "beta": 115.06}, "sites": [["Ta", "4e", 0, 0.4705, 0.25], ["Mo", "4a", 0, 0, 0], ["O", "4e", 0, 0.1411, 0.25], ["O", "8f", 0.0171, 0.3168, 0.9534], ["O", "8f", 0.2424, 0.0309, 0.6309]], "relaxed_in": "r²SCAN+U (U = 2.7 eV on Mo)", "before_relaxation": {"source": "a calculated one from the Alexandria database", "space_group": "C2/c", "cell": {"a": 8.539, "b": 6.289, "c": 7.29, "beta": 115.34}, "sites": [["Ta", "4e", 0, 0.4727, 0.25], ["Mo", "4a", 0, 0, 0], ["O", "4e", 0, 0.1418, 0.25], ["O", "8f", 0.0159, 0.3167, 0.9511], ["O", "8f", 0.2442, 0.0298, 0.6313]]}}, "values": {"formation_energy_eV_per_atom": -2.532, "energy_above_hull_meV_per_atom": 58, "band_gap_eV": 1.27, "gap_is_direct": false, "least_direct_gap_eV": 1.31, "density_g_per_cm3": 6.98, "volume_Å3_per_atom": 12.12, "magnetic_order": "ferromagnetic", "kind_of_order_is_decided_in_this_method": false, "net_moment_μB_per_formula_unit": 1.0, "formation_energy_with_spin_orbit_eV_per_atom": -2.53, "band_gap_with_spin_orbit_eV": 1.27, "dimensions_of_bonding": 3, "is_polar": false, "nearest_neighbours_Å": {"Mo–O": 1.86, "Ta–O": 1.93}, "neighbours": {"Ta": "7 O (5 at 1.93 to 2.05 and 2 at 2.39 Å) [distorted TaO₇ pentagonal bipyramid]", "Mo": "6 O (2 at 1.86, 2 at 1.99 and 2 at 2.02 Å) [MoO₆ octahedron, angles 75 to 105°]", "O1": "2 Mo at 1.99 Å and 1 Ta at 2.05 Å", "O2": "2 Ta at 1.93 and 2.39 Å and 1 Mo at 2.02 Å", "O3": "1 Mo at 1.86 Å and 1 Ta at 1.96 Å (Mo–O–Ta 173°)"}, "shortest_distances_of_other_pairs_Å": {"Ta–Mo": 3.43, "Mo–Mo": 3.57, "Ta–Ta": 3.59}, "lowest_mixture_of_other_formulas": [{"formula": "Ta2Mo2O11", "space_group": "R-3m", "share_of_atoms": 0.487, "formation_energy_eV_per_atom": -2.515, "structure_is_from": "the Materials Project"}, {"formula": "Ta12MoO33", "space_group": "C2", "share_of_atoms": 0.299, "formation_energy_eV_per_atom": -3.098, "structure_is_from": "the Materials Project"}, {"formula": "MoO2", "space_group": "P4_2/mnm", "share_of_atoms": 0.214, "formation_energy_eV_per_atom": -2.052, "structure_is_from": "the Materials Project"}], "energy_above_that_mixture_meV_per_atom": 58}, "notes_on_the_results": {"notes": ["A learned potential took the relaxation's first steps, and DFT finished it. Its relaxation looked for no distortion of lower symmetry, except any that an order of spins or orbitals brings. A separate calculation of its harmonic phonons, in the same method, gave an imaginary mode. That may mean that the crystal would distort at 0 K, but in a metal or a magnet it can also be only an error of that calculation. These values are for the structure as given.", "Another state ties with parallel spins, which are shown by convention.", "Through its 7 O, Ta shares edges with 2 Ta and 2 Mo, and corners with 4 Mo. Through its 6 O, Mo shares edges with 2 Ta, and corners with 4 Ta and 2 Mo (Mo–O–Mo 128°).", "Another structure of this formula, one built by analogy in space group Cm, lies 13 meV per atom above the crystal.", "The magnetic order is undecided, since the lowest states are too close to rank with confidence.", "The gap depends on the order: in r²SCAN+U and on the same k-points, another state, with opposed spins and no net moment, has a gap that is 0.33 eV wider.", "Occupations of the d shells' natural orbitals, out of 1 for each spin, with U = 2.7 eV on Mo: Mo, majority 0.97, 0.40, 0.37, 0.35, 0.34 and minority 0.38, 0.35, 0.29 × 2, 0.14.", "The electrons with a U may settle in several states, and this is the lowest that a search found in this cell.", "The band gap is indirect, from a point near k = (0.04, 0.51, 0) to the zone-boundary point k = (0.5, 0.5, 0). Both edges of the gap belong to the majority spin. The least direct gap within one spin lies at the zone-boundary point k = (0.5, 0.5, 0). Here k is in the reciprocal axes of the conventional cell."]}, "run_times": {"relaxation_and_ground_state": ["The learned potential PET-MAD, first guess at the structure, which DFT may not use (14 atoms): 14 s on 4 vCPUs (Intel Xeon).", "r²SCAN+U single point, 21 runs: from 3 s (14 atoms, 45 k-points, light settings) to 3.3 min (28 atoms, 144 k-points, spin-polarised) on 4 vCPUs, summing to 11 min.", "r²SCAN+U search for the lowest filling of the orbitals, 2 runs (14 atoms, 16 k-points, spin-polarised, light settings): 8 to 69 s each on 4 vCPUs (Intel Xeon).", "r²SCAN+U relaxation, 2 runs (spin-polarised): 5 s (14 atoms, 128 k-points, 8 steps) and 6 s (28 atoms, 30 k-points, 7 steps) on one H100 GPU.", "r²SCAN+U single point with band energies, 4 runs (14 atoms, spin-polarised): from 14 s (45 k-points, bands at 15 k-points) to 65 s (288 k-points, bands at 107 k-points) on 4 vCPUs, summing to 2.4 min.", "r²SCAN+U+SOC single point with band energies (14 atoms, 45 k-points, bands at 15 k-points): 38 s on 16 vCPUs (Intel Xeon).", "Together these used 71 vCPU-minutes and 11 s of an H100."]}}